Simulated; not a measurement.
{"formula": "ZrTiCr2Fe2", "space_group": "Cm", "property": "band gap", "method": {"name": "HSE06, without phonons or spin–orbit coupling", "program": "dft", "known_error": "In our tests HSE06 closed several narrow gaps, of up to 0.3 eV, and an optical one of 0.75 eV. A zero can also be false where the real crystal has a lower symmetry."}, "notes": ["The remaining notes are on the crystal's structure and ground state.", "r²SCAN puts the magnetic metals Cr, Fe and Co too low in energy beside many of their compounds, so one that has been made can seem unstable, most of all where that element is among its competing phases.", "r²SCAN can give a metal moments that are too large, or that the real one lacks, and can choose the wrong order."], "caution": "Some of these results are doubtful; see the notes after them.", "values": {"band_gap_eV": 0.0}, "structure": {"cell": {"a": 8.68, "b": 4.983, "c": 7.918, "beta": 89.41}, "sites": [["Zr", "2a", 0, 0, 0], ["Zr", "2a", 0.3344, 0, 0.8672], ["Ti", "2a", -0.0015, 0, 0.3773], ["Ti", "2a", 0.3318, 0, 0.4882], ["Cr", "2a", 0.6668, 0, 0.9225], ["Cr", "2a", 0.6647, 0, 0.4384], ["Cr", "4b", 0.0807, 0.2406, 0.6671], ["Fe", "2a", 0.497, 0, 0.1917], ["Fe", "2a", 0.8346, 0, 0.6701], ["Fe", "4b", 0.2495, 0.247, 0.1916]], "relaxed_in": "r²SCAN", "starting_structure": "a calculated one from the Alexandria database"}, "ground_state": {"method": "r²SCAN", "program": "dft", "energy_above_hull_meV_per_atom": 147, "band_gap_eV": 0.0, "magnetic_order": "antiferromagnetic"}, "notes_on_the_results": {"notes": ["The moments change markedly in HSE06: one on Cr is 2.55 μB, against 1.27 μB in r²SCAN.", "In a metal a hybrid usually overstates the moments of d electrons, so the larger moment needn't be the right one."]}, "run_times": {"this_property": ["HSE06 single point with band energies (24 atoms, 54 k-points, bands at 10 k-points, spin-polarised): 2.6 min on 32 vCPUs (AMD EPYC).", "HSE06 single point (24 atoms, 54 k-points, spin-polarised): 2.7 min on 16 vCPUs (AMD EPYC).", "Together these used 2.1 vCPU-hours."]}}